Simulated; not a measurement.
{"formula": "Na3VOS3", "space_group": "Cmc2_1", "property": "Seebeck coefficient against doping and temperature", "of": {"carriers": "electrons"}, "method": {"name": "Boltzmann equation at a constant relaxation time, on r²SCAN's bands with spin–orbit coupling", "program": "The DFT code and BoltzTraP2 26.3.1", "known_error": "In our only tests with gaps over 1 eV in r²SCAN, on three oxides and TiCoSb, whose gaps reach 2.2 eV, it fell short of all 14 measured coefficients, typically by a third."}, "notes": ["BoltzTraP2 interpolated the bands from 64 k-points that symmetry leaves distinct, and misses further points near the edges by about 1 meV.", "Each mass is that of one parabolic band with as many electrons and the same conductivity or Seebeck coefficient.", "The values without an axis are for grains of all orientations side by side.", "While one sign of carrier conducts, the coefficient depends on how the relaxation time changes with energy, and not on its length. The second set of values has scattering in proportion to the density of states, which in doped crystals missed measurements by more, nearly always falling short, and sometimes had the wrong sign.", "Doping only moves the Fermi level in the static crystal's bands, which is crude at 10²¹ per cm³. Phonon drag and polarons are left out, and whether the crystal can be so doped or so heated isn't calculated.", "The remaining notes are on the crystal's structure and ground state.", "In our tests on thirteen oxides of pentavalent V, the gap in r²SCAN was from 13% narrower than the measured one to 30% wider, and more often wider."], "caution": "Some of these results are doubtful; see the notes after them.", "structure": {"cell": {"a": 9.652, "b": 11.871, "c": 5.87}, "sites": [["Na", "4a", 0, 0.1186, 0], ["Na", "8b", 0.2065, 0.3794, 0.02], ["V", "4a", 0, 0.2965, 0.419], ["O", "4a", 0, 0.3014, 0.1374], ["S", "4a", 0, 0.1187, 0.5158], ["S", "8b", 0.1895, 0.376, 0.5344]], "relaxed_in": "r²SCAN", "starting_structure": "a measured one from the Crystallography Open Database"}, "values": {"net_doping_per_cm3": [1e+18, 1e+19, 1e+20, 1e+21], "seebeck_coefficient_microvolt_per_K": {"300 K": [-731, -533, -336, -147], "600 K": [-786, -588, -390, -190], "900 K": [-812, -613, -415, -214]}, "seebeck_coefficient_with_scattering_by_density_of_states_microvolt_per_K": {"300 K": [-672, -474, -280, -110], "600 K": [-757, -559, -361, -166], "900 K": [-792, -594, -396, -197]}, "seebeck_coefficient_by_axis_microvolt_per_K": {"a": {"300 K": [-746, -547, -350, -158], "600 K": [-792, -594, -395, -194], "900 K": [-813, -615, -416, -215]}, "b": {"300 K": [-699, -501, -303, -110], "600 K": [-757, -559, -360, -161], "900 K": [-791, -592, -394, -194]}, "c": {"300 K": [-757, -559, -362, -174], "600 K": [-813, -615, -416, -217], "900 K": [-834, -635, -437, -236]}}, "conductivity_over_relaxation_time_1e18_per_ohm_m_s": {"300 K": [0.005, 0.05, 0.49, 4.2], "600 K": [0.0031, 0.031, 0.3, 2.7], "900 K": [0.0021, 0.021, 0.21, 1.9]}, "conductivity_over_relaxation_time_by_axis_1e18_per_ohm_m_s": {"a": {"300 K": [0.0081, 0.081, 0.8, 7.2], "600 K": [0.0054, 0.054, 0.54, 4.9], "900 K": [0.0037, 0.037, 0.37, 3.4]}, "b": {"300 K": [0.005, 0.05, 0.48, 3.5], "600 K": [0.0024, 0.024, 0.23, 1.9], "900 K": [0.0014, 0.014, 0.14, 1.2]}, "c": {"300 K": [0.0018, 0.018, 0.18, 1.7], "600 K": [0.0014, 0.014, 0.14, 1.3], "900 K": [0.0011, 0.011, 0.11, 1.0]}}, "fermi_level_above_the_conduction_band_bottom_eV": {"300 K": [-0.16, -0.1, -0.04, 0.03], "600 K": [-0.38, -0.27, -0.15, -0.02], "900 K": [-0.62, -0.45, -0.27, -0.08]}, "conductivity_mass_in_electron_masses": {"300 K": [5.6, 5.6, 5.8, 6.8], "600 K": [9.2, 9.2, 9.3, 10], "900 K": [14, 14, 14, 15]}, "seebeck_mass_in_electron_masses": {"300 K": [6.3, 6.3, 6.3, 5.9], "600 K": [4.8, 4.8, 4.8, 4.4], "900 K": [3.9, 3.9, 3.9, 3.6]}, "highest_power_factor_over_relaxation_time_1e10_W_per_m_K2_s": {"300 K": 9.4, "600 K": 9.9, "900 K": 8.7}, "doping_at_that_power_factor_per_cm3": {"300 K": 6e+20, "600 K": 9e+20, "900 K": 1e+21}, "seebeck_coefficient_at_that_power_factor_microvolt_per_K": {"300 K": -183, "600 K": -197, "900 K": -214}, "gap_of_these_bands_eV": 2.18}, "ground_state": {"method": "r²SCAN", "program": "dft", "energy_above_hull_meV_per_atom": 0, "magnetic_order": "none"}, "notes_on_the_results": {"notes": ["The electrons are so heavy that they may hop rather than move in bands, which the calculation assumes.", "The bands have a gap of 2.18 eV, against a gap of 2.18 eV without spin–orbit coupling.", "Within 0.3 eV of their bottom, the conduction bands have minima at the zone-boundary point k = (0.5, 0.5, 0) (2 valleys), at the zone-boundary point k = (0.5, 0.5, 0.5) (one valley, 0.09 eV higher), at a point near k = (0.67, 0, 0) (2 valleys, 0.21 eV higher) and at the zone-boundary point k = (0, 1, 0.5) (one valley, shared by 2 bands, 0.21 eV higher). Here k is in the reciprocal axes of the conventional cell. Valleys with a barrier of under 15 meV between them count as one.", "The highest power factor is sought among the dopings of 10¹⁷ to 10²¹ per cm³ that give the coefficient the carriers' own sign, and leave the Fermi level within 0.5 eV of the gap. At 900 K it is still rising at one of those limits."]}, "run_times": {"this_property": ["r²SCAN+SOC single point with band energies, 2 runs (16 atoms, 32 k-points): 24 s (bands at 69 k-points) and 32 s (bands at 27 k-points) on 16 vCPUs.", "BoltzTraP2, band interpolation and Boltzmann transport (16 atoms, 32 bands, 64 irreducible k-points): 5 s on 4 vCPUs (AMD EPYC).", "BoltzTraP2, band interpolation and search for valleys (16 atoms, 32 bands, 64 irreducible k-points): 3 s on 4 vCPUs (AMD EPYC).", "Together these used 15 vCPU-minutes."]}}